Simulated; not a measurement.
{"formula": "CrPd6Ga", "space_group": "P4/mmm", "property": "magnetocrystalline anisotropy and orbital moments", "method": {"name": "r²SCAN with spin–orbit coupling, in the projected form, by second variation, summed by tetrahedra", "program": "dft", "known_error": "On 20 ferromagnetic metals in our tests, given their measured structures and orders, it had the measured easy direction for 16 and the anisotropy constant within a factor of two for 10, but another order can reverse its sign. r²SCAN has no unique form for spins that can tilt. On 60 random magnets with small cells, in the DFT code but with smearing, older PAW data and coarser k-meshes, the spin–orbit part in its multicollinear form, which we trust less, differed from the projected form's by a median of 21%, and had the other sign for 6. In the projected form, second variation came within 10% of self-consistent runs for 56 of the 58 of those that had both."}, "notes": ["In the calculated order, spins are opposed in all of the Cr–Cr pairs at 3.89 Å and in none at 5.51 Å. The real crystal's pattern can be another.", "The anisotropy is for 0 K, and includes the dipolar energy. We haven't tested the orbital moments against measurements.", "The remaining notes are on the crystal's structure and ground state.", "r²SCAN puts the magnetic metals Cr, Fe and Co too low in energy beside many of their compounds, so one that has been made can seem unstable, most of all where that element is among its competing phases.", "r²SCAN can give a metal moments that are too large, or that the real one lacks, and can choose the wrong order."], "structure": {"cell": {"a": 3.894, "c": 7.736}, "sites": [["Cr", "1a", 0, 0, 0], ["Pd", "1c", 0.5, 0.5, 0], ["Pd", "1d", 0.5, 0.5, 0.5], ["Pd", "4i", 0, 0.5, 0.2513], ["Ga", "1b", 0, 0, 0.5]], "relaxed_in": "r²SCAN", "starting_structure": "a calculated one from the Alexandria database"}, "values": {"anisotropy_constant_MJ_per_m3": 0.24, "anisotropy_energy_meV_per_magnetic_atom": 0.18, "easy_axis": "c", "direction_is_clear_of_the_k_point_error": true, "orbital_moments_μB": {"spins along c": {"Cr": 0.001}, "spins along a": {"Cr": 0.011}}}, "ground_state": {"method": "r²SCAN", "program": "dft", "energy_above_hull_meV_per_atom": 29, "magnetic_order": "antiferromagnetic"}, "notes_on_the_results": {"notes": ["Spin–orbit coupling is added to the collinear state by second variation. In r²SCAN the spin moments within atomic spheres are Cr ±3.32 μB.", "The easy axis is c. Spins at right angles to it, along a, cost 0.179 meV per magnetic atom more, so K = 0.245 MJ/m³, to within about 0.055 from the k-points and how they are summed.", "In meV per magnetic atom, the energy along a less that along c is made of +0.077 from spin–orbit coupling in second variation with smearing, +0.081 from removing the smearing and +0.021 from the dipolar fields between the atoms (without a sample's shape). Half the change in each element's spin–orbit energy is Cr +0.107, Pd −0.034, Ga +0.008. That splits what two elements cause together equally between them, and would add up to the first part if second order were exact. The shares leave out what removing the smearing adds, so they are at best a rough guide to which element causes the anisotropy.", "Orbital moments are means over a site's atoms, projected on orthogonalised (Löwdin) atomic orbitals, in second variation, and positive where parallel to the atom's spin.", "The dipolar part is summed over the spin density of the run without spin–orbit coupling. It leaves out each atom's field on itself, taking an atom to be all the points that lie nearest to it.", "In its projected form, r²SCAN sees the spin density only along the direction that is being tested, so a tilt of the spins away from that direction has no exchange field.", "The finest k-mesh has 1,960 points. The directions' energies are summed on it by tetrahedra, which have no smearing but converge more slowly with the k-mesh. The density, the spin and orbital moments and the elements' shares have a Gaussian smearing of 0.1 eV. The PAW data and the cutoff, of 528 eV, are the defaults of the DFT code."]}, "run_times": {"this_property": ["r²SCAN single point (16 atoms, 245 k-points, spin-polarised): 26 s on 8 vCPUs (Intel Xeon).", "NumPy and SciPy, dipolar sum over the spin density: 7 s on 8 vCPUs (Intel Xeon).", "r²SCAN single point with force-theorem magnetic anisotropy, continued from the converged state (16 atoms, 245 k-points, 1,960-point k-mesh for the non-self-consistent bands, spin-polarised): 5.8 min on 8 vCPUs (Intel Xeon).", "Together these used 51 vCPU-minutes."]}}